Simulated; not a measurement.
{"formula": "WS2", "space_group": "P6_3/mmc", "property": "point defect", "of": {"defect": "In on W's site"}, "method": {"name": "DD-RSH-CAM supercell at one k-point, with the atoms relaxed from where r²SCAN+rVV10 left them after a search in PBEsol, and corrected for its size, with r²SCAN+rVV10's changes of energy in a larger supercell of 114 atoms", "program": "VASP 6.6.1, with our DFT code for the band gap and the permittivities, and pydefect 0.10.1 for the correction", "known_error": "This sort of defect wasn't checked systematically, but donors' levels deeper than 0.1 eV were 0.4 eV from measured ones on average, and anion vacancies' 0.2 eV; those tests had no larger supercell and no relaxation in the hybrid. This method failed a later check on impurities of many sorts, though it would have passed without the cases in Ge. It missed 6 of 24 measured levels, and we allowed at most a fifth. With each missed one put at a band edge, it was off by 19% of the gap on average, and a guess of mid-gap by 28%. That leaves out 82 more, which it hadn't settled or hadn't been run for. Of the 17 in hosts other than Ge it missed 3, and was off by 14%, against that guess's 25%."}, "notes": ["Charges from +1 to −1 were calculated, in a supercell of 54 atoms whose images lie 9.5 Å apart. There, at one mean-value k-point, away from Γ, VASP relaxed twelve defect structures with PBEsol, and then, with r²SCAN+rVV10, the best at each charge that the defect held. A relaxation stops, often at its first step in the second functional, once it is predicted to gain under 4 meV more in the first or 8 meV in the second, and that gain is counted. One that runs out of steps may have up to 50 meV left. The size correction (after Kumagai and Oba) uses a static permittivity of 5.4 to 13.3 by axis.", "No charge more negative than −1 was calculated, though it may reach one, so a level may be missing. This In has three valence electrons fewer than the W that it replaces, so the defect could take electrons as far as a charge of −3, and may well have further acceptor levels. Only the nearest neighbours are listed, so longer bonds may be left out.", "The remaining notes are on the crystal's structure and ground state.", "The gap in r²SCAN+rVV10 is typically 20 to 30% too narrow, by our tests."], "caution": "Some of these results are doubtful; see the notes after them.", "values": {"host_band_gap_eV": 1.62, "stable_charges": [0, -1], "further_charges_may_be_stable": true, "transition_levels": [{"charges": "0/-1", "above_valence_band_eV": 0.48, "below_conduction_band_eV": 1.14}], "capture_of_a_carrier": {"charge_before": 0, "captures": "electron", "zero_phonon_line_eV": 1.14, "relaxation_energy_eV": 0.06, "mean_phonon_energy_meV": null, "huang_rhys_factor": null, "classical_barrier_to_nonradiative_capture_eV": null, "emission_peak_if_radiative_eV": 1.08, "emission_width_at_300_K_eV": 0.13}}, "structure": {"cell": {"a": 3.17, "c": 12.492}, "sites": [["W", "2c", "1/3", "2/3", 0.25], ["S", "4f", "1/3", "2/3", 0.6249]], "relaxed_in": "r²SCAN+rVV10", "starting_structure": "a measured one from the Crystallography Open Database"}, "ground_state": {"method": "r²SCAN+rVV10", "program": "our DFT code", "energy_above_hull_meV_per_atom": 0, "magnetic_order": "none"}, "notes_on_the_results": {"notes": ["VASP then relaxed the perfect cell and three of the defect's structures in DD-RSH-CAM, on the same lattice but without dispersion forces. The perfect cell's atoms moved by up to 0.02 Å, which gained 0.17 eV, and the defect's structures were given the same moves beforehand. The valence-band top is the perfect cell's highest level, moved by r²SCAN's step from its k-point to the true top. The gap of 1.62 eV is DD-RSH-CAM's by our DFT code on r²SCAN's structure, plus the 0.01 eV by which relaxing widened it at the cell's k-point. These values leave out spin–orbit coupling, which narrows the ground state's gap by 0.05 eV. DD-RSH-CAM's share of exact exchange falls from 100% at short range to 9% at long range, which is the inverse of the crystal's electronic permittivity, and is half way between at 0.3 Å. Where a band edge is made of d levels whose shell isn't full, DD-RSH-CAM's gap can be far too wide: by 1 to 3 eV in the monoxides from MnO to NiO (Liu et al., 2020, J. Phys.: Condens. Matter 32, 015502). In our tests it is 0.7 eV too wide in TiO₂, whose shell is empty, and in LiCoO₂, whose cobalt has no moment, it is 6.5 eV where HSE06 gives 4.2.", "With r²SCAN+rVV10, VASP also relaxed the states that are stable or nearly so in a larger supercell, of 114 atoms whose images lie 13.8 Å apart, and corrected them likewise. That changed their energies by +0.01 eV at +1, −0.09 eV at 0 and −0.11 eV at −1. DD-RSH-CAM wasn't run in that cell, and its energies at those charges are given the same changes.", "As the Fermi level rises through the gap, the defect's charge goes from 0 to −1. (0/−1) lies 0.48 eV above the valence-band top and 1.14 eV below the conduction-band bottom. No positive state was found to be stable in the gap (though the crossing (+1/0) lies only 0.37 eV inside the valence band).", "Counting from the valence-band top, the study from r²SCAN+rVV10's energies, in HSE06's gap of 1.6 eV, has (0/−1) at 0.44 eV. That puts (0/−1) 1.13 eV below HSE06's conduction-band bottom.", "At a charge of −1, it has 6 S at 2.53 to 2.57 Å, where W had 6 S at 2.39 Å. At a charge of 0, with one unpaired electron and 72% of the atoms' spin on three W, it has 6 S at 2.55 Å, where W had 6 S at 2.39 Å.", "The defect's own relaxation in DD-RSH-CAM gained 0.02 eV at +1, 0.01 eV at 0 and 0.01 eV at −1.", "At a charge of 0 the defect can capture an electron from the conduction-band bottom, which frees 1.14 eV. The atoms then move, by 1.2 amu^½ Å in mass-weighted distance, and give 0.06 eV to phonons, so the emission peaks at 1.08 eV. They relax too little within the cell for the phonons' energy to be told from noise, but by a classical estimate the band is 0.13 eV wide at half its height at 300 K. As it came, that energy is 30 meV, for a Huang–Rhys factor of 1.9, which is only for information. The two states' parabolas cross 5.0 eV up, which is the classical barrier to capture without light. Any error in DD-RSH-CAM's gap passes into these energies. With so little relaxation the barrier can't be told from noise either. This hybrid's light wasn't checked against measurement.", "In r²SCAN another spin lay about as low at a charge of −1. The hybrid wasn't run with that spin, so such a charge may be more stable than it seems here.", "The functionals r²SCAN+rVV10, HSE06 and DD-RSH-CAM agree that this defect can turn negative (an acceptor level), and that it is stable at a charge of 0 and −1. A level counts here however deep it is, and needn't dope the crystal. Further charges may be stable in each. The one level that can be compared is (0/−1): r²SCAN+rVV10, HSE06 and DD-RSH-CAM put it 28%, 28% and 30% of the way up their gaps, and differ by 2% of the gap. These results aren't independent: each hybrid starts from r²SCAN+rVV10's structures and spins and tries no other charge, and r²SCAN+rVV10 takes HSE06's band edges.", "Across a series of dopants on W's site in this crystal, r²SCAN+rVV10, HSE06 and DD-RSH-CAM agree on the trend of the levels that all three give as values. Among 7 dopants, 22 pairs of those levels have the same charges and lie at least 5% of the gap apart in some functional, and all three put 22 of these pairs in the same order. That leaves out any level that one of them doesn't settle, on which they may agree less. On whether a dopant can turn positive, negative, both or neither anywhere in the gap, they agree for 7 of the 7 whose stable charges all three give."]}, "run_times": {"this_property": ["Our DFT code, r²SCAN DFPT permittivity and Born charges with their ground state (6 atoms, 243 k-points, further k-points of its own for the field's response): 30 s on 4 vCPUs (AMD EPYC).", "Our DFT code, RPA@r²SCAN dielectric matrix at one q-point with its ground state (6 atoms, 9 k-points, 976 empty bands, 150 eV screening cutoff): 7 s on 16 vCPUs (AMD EPYC).", "Our DFT code, DD-RSH-CAM single point (6 atoms, 243 k-points): 22 s on 16 vCPUs (AMD EPYC).", "Our DFT code, DD-RSH-CAM's screened stand-in single point with band energies (6 atoms, 243 k-points, bands at 4 k-points): 52 s on 16 vCPUs (AMD EPYC).", "Our DFT code, r²SCAN single point, 2 runs (6 atoms): 5 s (98 k-points) and 5 s (432 k-points) on 4 vCPUs (AMD EPYC).", "Our DFT code, r²SCAN single point with band energies, 4 runs (6 atoms): from 4 s (98 k-points, bands at 7 k-points) to 5 s (98 k-points, bands at 21 k-points) on 4 vCPUs (AMD EPYC), summing to 18 s.", "Our DFT code, HSE06 single point with band energies (6 atoms, 243 k-points, bands at 4 k-points): 33 s on 16 vCPUs (AMD EPYC).", "Our DFT code, r²SCAN DFPT Γ-point phonons, permittivity and Born charges with their ground state (6 atoms, 243 k-points, further k-points of its own for the field's response): 18 s on 16 vCPUs (AMD EPYC).", "pydefect, finite-size charge corrections, 18 runs: 2 s each on 4 vCPUs (Intel Xeon), summing to 36 s.", "Its runs, timed or not, include those on the perfect crystal, and the semilocal search for the defect's structures."]}}